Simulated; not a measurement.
{"material": "amorphous Y₀.₆Zr₀.₄O₁.₇ on GaN", "family": "amorphous insulators on GaN and silicon carbide", "design": {"channel": "GaN", "host": "Y", "guest": "Zr", "share": 0.4, "nitrogen": 0}, "what": "one periodic stack of amorphous Y₀.₆Zr₀.₄O₁.₇ and GaN(0001), with two interfaces", "formula": "Ga120Y24Zr16H18N120O77", "method": "Quenched from the melt with the learned potential PET-MAD, and partly relaxed in r²SCAN with the channel's inner planes held. The barriers use this stack's line-up, HSE06 edges for the channel, and dielectric-dependent PBE0 edges for the vibrating glass. The channel is two mirrored halves, whose backs are capped with hydrogen and face each other across a gap.", "check_against_measurements": {"summary": "Barriers for holes were compared with 18 photoemission values from three groups, mostly of simple oxides on GaN. A change of insulator within one group's values was 0.63 eV off, against 1.03 eV for predicting no change, but among the metal oxides alone it was hardly better than predicting no change. Barriers for electrons failed the same check (1.6 eV off, no better than no change), and oxynitrides, the interface's own dipole and the other properties are unchecked.", "properties": {"barrier for holes": {"bar": "missed, with an error in a change of 0.63 eV, where 0.5 was allowed and predicting no change gives 1.03", "least_change_taken_as_resolved": "0.65 eV"}}, "failed": {"barrier for electrons": "an error in a change of 1.63 eV, against a bar of 0.50 and 1.60 for predicting no change"}}, "known_limit": "Against 12 measured cases on GaN and SiC, ten of this method's conduction edges were within about 0.8 eV, as often high as low. MgO's was about 3 eV too low, and that of an oxide of Al and Ti 1.5 eV too high. So a change in the barrier for electrons between insulators was no better than predicting none.", "caveats": ["By our own rule, a cell is partly crystallised if its cations' strongest Bragg peak is over half a perfect crystal's. Glassy ones have 0.15 to 0.4 of it, and some lie between.", "The hybrid's gaps of these glasses can miss those of real films by about 2 eV either way. Silica's is 9.9 eV against a measured 8.9 (Afanas'ev and Stesmans, 2000), and MgO's barriers on GaN are 2.3 eV for holes and 0.1 for electrons, against a measured 1.2 and 2.8 (Supardan and colleagues, 2019)."], "quench_ps": 13.8, "partly_crystallised": false, "strongest_bragg_peak_of_the_cations": 0.229, "barriers_ev": {"electrons": 1.39, "holes": 1.288}, "r2scan_gap_at_one_k_point_ev": 2.285, "largest_force_left_ev_angstrom": 0.082, "structure_from_learned_potential": {"lattice_angstrom": [[9.567, 5.524, 0.0], [-9.567, 5.524, 0.0], [0.0, 0.0, 45.357]], "sites_fractional": [["Ga", 0.006, 0.5038, 0.6159], ["Ga", 0.1669, 0.8336, 0.6205], ["Ga", 1.0, 0.0024, 0.619], ["Ga", 0.1682, 0.3343, 0.6184], ["Ga", 0.336, 0.6683, 0.6192], ["Ga", 0.3368, 0.1653, 0.6181], ["Ga", 0.502, 0.501, 0.6183], ["Ga", 0.672, 0.8367, 0.6202], ["Ga", 0.4991, 0.9991, 0.6199], ["Ga", 0.6705, 0.331, 0.6156], ["Ga", 0.8292, 0.6601, 0.6199], ["Ga", 0.8337, 0.1634, 0.6165], ["N", 0.172, 0.6711, 0.6044], ["N", 0.333, 0.9972, 0.6047], ["N", 0.1684, 0.1664, 0.6048], ["N", 0.3343, 0.5013, 0.6046], ["N", 0.5035, 0.834, 0.6054], ["N", 0.5025, 0.3332, 0.6043], ["N", 0.6682, 0.6693, 0.605], ["N", 0.8352, 0.9988, 0.6038], ["N", 0.6654, 0.1612, 0.6037], ["N", 0.8369, 0.5007, 0.6034], ["N", 0.998, 0.8325, 0.6063], ["N", 0.0015, 0.3328, 0.6039], ["Ga", 0.1683, 0.6683, 0.5613], ["Ga", 0.3332, 0.9991, 0.5617], ["Ga", 0.1667, 0.1664, 0.5615], ["Ga", 0.3335, 0.5005, 0.5615], ["Ga", 0.5008, 0.8336, 0.5621], ["Ga", 0.4998, 0.3333, 0.5611], ["Ga", 0.6672, 0.6676, 0.5618], ["Ga", 0.8334, 0.999, 0.561], ["Ga", 0.6658, 0.165, 0.5609], ["Ga", 0.834, 0.5009, 0.5607], ["Ga", 0.9998, 0.8331, 0.5624], ["Ga", 0.0005, 0.3331, 0.5609], ["N", 0.0, 0.5, 0.5472], ["N", 0.1667, 0.8333, 0.5472], ["N", 0.0, 0.0, 0.5472], ["N", 0.1667, 0.3333, 0.5472], ["N", 0.3333, 0.6667, 0.5472], ["N", 0.3333, 0.1667, 0.5472], ["N", 0.5, 0.5, 0.5472], ["N", 0.6667, 0.8333, 0.5472], ["N", 0.5, 0.0, 0.5472], ["N", 0.6667, 0.3333, 0.5472], ["N", 0.8333, 0.6667, 0.5472], ["N", 0.8333, 0.1667, 0.5472], ["Ga", 0.0, 0.5, 0.5041], ["Ga", 0.1667, 0.8333, 0.5041], ["Ga", 0.0, 0.0, 0.5041], ["Ga", 0.1667, 0.3333, 0.5041], ["Ga", 0.3333, 0.6667, 0.5041], ["Ga", 0.3333, 0.1667, 0.5041], ["Ga", 0.5, 0.5, 0.5041], ["Ga", 0.6667, 0.8333, 0.5041], ["Ga", 0.5, 0.0, 0.5041], ["Ga", 0.6667, 0.3333, 0.5041], ["Ga", 0.8333, 0.6667, 0.5041], ["Ga", 0.8333, 0.1667, 0.5041], ["N", 0.1667, 0.6667, 0.49], ["N", 0.3333, 1.0, 0.49], ["N", 0.1667, 0.1667, 0.49], ["N", 0.3333, 0.5, 0.49], ["N", 0.5, 0.8333, 0.49], ["N", 0.5, 0.3333, 0.49], ["N", 0.6667, 0.6667, 0.49], ["N", 0.8333, 1.0, 0.49], ["N", 0.6667, 0.1667, 0.49], ["N", 0.8333, 0.5, 0.49], ["N", 0.0, 0.8333, 0.49], ["N", 1.0, 0.3333, 0.49], ["Ga", 0.1667, 0.6667, 0.4468], ["Ga", 0.3333, 1.0, 0.4468], ["Ga", 0.1667, 0.1667, 0.4468], ["Ga", 0.3333, 0.5, 0.4468], ["Ga", 0.5, 0.8333, 0.4468], ["Ga", 0.5, 0.3333, 0.4468], ["Ga", 0.6667, 0.6667, 0.4468], ["Ga", 0.8333, 1.0, 0.4468], ["Ga", 0.6667, 0.1667, 0.4468], ["Ga", 0.8333, 0.5, 0.4468], ["Ga", 0.0, 0.8333, 0.4468], ["Ga", 1.0, 0.3333, 0.4468], ["N", 0.0, 0.5, 0.4327], ["N", 0.1667, 0.8333, 0.4327], ["N", 0.0, 0.0, 0.4327], ["N", 0.1667, 0.3333, 0.4327], ["N", 0.3333, 0.6667, 0.4327], ["N", 0.3333, 0.1667, 0.4327], ["N", 0.5, 0.5, 0.4327], ["N", 0.6667, 0.8333, 0.4327], ["N", 0.5, 0.0, 0.4327], ["N", 0.6667, 0.3333, 0.4327], ["N", 0.8333, 0.6667, 0.4327], ["N", 0.8333, 0.1667, 0.4327], ["Ga", 0.0, 0.5, 0.3895], ["Ga", 0.1667, 0.8333, 0.3895], ["Ga", 0.0, 0.0, 0.3895], ["Ga", 0.1667, 0.3333, 0.3895], ["Ga", 0.3333, 0.6667, 0.3895], ["Ga", 0.3333, 0.1667, 0.3895], ["Ga", 0.5, 0.5, 0.3895], ["Ga", 0.6667, 0.8333, 0.3895], ["Ga", 0.5, 0.0, 0.3895], ["Ga", 0.6667, 0.3333, 0.3895], ["Ga", 0.8333, 0.6667, 0.3895], ["Ga", 0.8333, 0.1667, 0.3895], ["N", 0.1667, 0.6667, 0.3754], ["N", 0.3333, 1.0, 0.3754], ["N", 0.1667, 0.1667, 0.3754], ["N", 0.3333, 0.5, 0.3754], ["N", 0.5, 0.8333, 0.3754], ["N", 0.5, 0.3333, 0.3754], ["N", 0.6667, 0.6667, 0.3754], ["N", 0.8333, 1.0, 0.3754], ["N", 0.6667, 0.1667, 0.3754], ["N", 0.8333, 0.5, 0.3754], ["N", 0.0, 0.8333, 0.3754], ["N", 1.0, 0.3333, 0.3754], ["H", 0.3333, 1.0, 0.3529], ["H", 0.1667, 0.1667, 0.3529], ["H", 0.3333, 0.5, 0.3529], ["H", 0.5, 0.8333, 0.3529], ["H", 0.6667, 0.6667, 0.3529], ["H", 0.6667, 0.1667, 0.3529], ["H", 0.8333, 0.5, 0.3529], ["H", 0.0, 0.8333, 0.3529], ["H", 1.0, 0.3333, 0.3529], ["Ga", 0.0069, 0.5023, 0.001], ["Ga", 0.1591, 0.8337, 0.0001], ["Ga", 0.9991, 0.0038, 0.0022], ["Ga", 0.1675, 0.3374, 0.9989], ["Ga", 0.3411, 0.6704, 0.9989], ["Ga", 0.3311, 0.1668, 0.9962], ["Ga", 0.4975, 0.4984, 0.9969], ["Ga", 0.667, 0.8424, 0.9989], ["Ga", 0.4927, 0.9978, 0.0024], ["Ga", 0.6584, 0.3292, 0.9992], ["Ga", 0.8301, 0.6739, 0.0014], ["Ga", 0.827, 0.168, 0.001], ["N", 0.172, 0.6722, 0.0133], ["N", 0.3266, 0.0013, 0.0138], ["N", 0.1695, 0.1711, 0.0131], ["N", 0.3341, 0.5008, 0.0135], ["N", 0.5003, 0.8357, 0.0149], ["N", 0.4945, 0.3323, 0.013], ["N", 0.6602, 0.6696, 0.0129], ["N", 0.8316, 0.0036, 0.0148], ["N", 0.6605, 0.1665, 0.0147], ["N", 0.8326, 0.5013, 0.0121], ["N", 0.9971, 0.8359, 0.0156], ["N", 0.998, 0.3324, 0.0143], ["Ga", 0.1684, 0.668, 0.0569], ["Ga", 0.3321, 0.0009, 0.057], ["Ga", 0.1685, 0.1681, 0.0566], ["Ga", 0.3339, 0.5001, 0.0565], ["Ga", 0.5001, 0.833, 0.0575], ["Ga", 0.4986, 0.3331, 0.0563], ["Ga", 0.6647, 0.6668, 0.0565], ["Ga", 0.8325, 0.9999, 0.0575], ["Ga", 0.6661, 0.167, 0.0576], ["Ga", 0.8331, 0.4998, 0.0565], ["Ga", 1.0, 0.8336, 0.058], ["Ga", 0.0002, 0.3329, 0.0573], ["N", 0.0, 0.5, 0.0714], ["N", 0.1667, 0.8333, 0.0714], ["N", 0.0, 0.0, 0.0714], ["N", 0.1667, 0.3333, 0.0714], ["N", 0.3333, 0.6667, 0.0714], ["N", 0.3333, 0.1667, 0.0714], ["N", 0.5, 0.5, 0.0714], ["N", 0.6667, 0.8333, 0.0714], ["N", 0.5, 0.0, 0.0714], ["N", 0.6667, 0.3333, 0.0714], ["N", 0.8333, 0.6667, 0.0714], ["N", 0.8333, 0.1667, 0.0714], ["Ga", 0.0, 0.5, 0.1145], ["Ga", 0.1667, 0.8333, 0.1145], ["Ga", 0.0, 0.0, 0.1145], ["Ga", 0.1667, 0.3333, 0.1145], ["Ga", 0.3333, 0.6667, 0.1145], ["Ga", 0.3333, 0.1667, 0.1145], ["Ga", 0.5, 0.5, 0.1145], ["Ga", 0.6667, 0.8333, 0.1145], ["Ga", 0.5, 0.0, 0.1145], ["Ga", 0.6667, 0.3333, 0.1145], ["Ga", 0.8333, 0.6667, 0.1145], ["Ga", 0.8333, 0.1667, 0.1145], ["N", 0.1667, 0.6667, 0.1286], ["N", 0.3333, 1.0, 0.1286], ["N", 0.1667, 0.1667, 0.1286], ["N", 0.3333, 0.5, 0.1286], ["N", 0.5, 0.8333, 0.1286], ["N", 0.5, 0.3333, 0.1286], ["N", 0.6667, 0.6667, 0.1286], ["N", 0.8333, 1.0, 0.1286], ["N", 0.6667, 0.1667, 0.1286], ["N", 0.8333, 0.5, 0.1286], ["N", 0.0, 0.8333, 0.1286], ["N", 1.0, 0.3333, 0.1286], ["Ga", 0.1667, 0.6667, 0.1718], ["Ga", 0.3333, 1.0, 0.1718], ["Ga", 0.1667, 0.1667, 0.1718], ["Ga", 0.3333, 0.5, 0.1718], ["Ga", 0.5, 0.8333, 0.1718], ["Ga", 0.5, 0.3333, 0.1718], ["Ga", 0.6667, 0.6667, 0.1718], ["Ga", 0.8333, 1.0, 0.1718], ["Ga", 0.6667, 0.1667, 0.1718], ["Ga", 0.8333, 0.5, 0.1718], ["Ga", 0.0, 0.8333, 0.1718], ["Ga", 1.0, 0.3333, 0.1718], ["N", 0.0, 0.5, 0.1859], ["N", 0.1667, 0.8333, 0.1859], ["N", 0.0, 0.0, 0.1859], ["N", 0.1667, 0.3333, 0.1859], ["N", 0.3333, 0.6667, 0.1859], ["N", 0.3333, 0.1667, 0.1859], ["N", 0.5, 0.5, 0.1859], ["N", 0.6667, 0.8333, 0.1859], ["N", 0.5, 0.0, 0.1859], ["N", 0.6667, 0.3333, 0.1859], ["N", 0.8333, 0.6667, 0.1859], ["N", 0.8333, 0.1667, 0.1859], ["Ga", 0.0, 0.5, 0.229], ["Ga", 0.1667, 0.8333, 0.229], ["Ga", 0.0, 0.0, 0.229], ["Ga", 0.1667, 0.3333, 0.229], ["Ga", 0.3333, 0.6667, 0.229], ["Ga", 0.3333, 0.1667, 0.229], ["Ga", 0.5, 0.5, 0.229], ["Ga", 0.6667, 0.8333, 0.229], ["Ga", 0.5, 0.0, 0.229], ["Ga", 0.6667, 0.3333, 0.229], ["Ga", 0.8333, 0.6667, 0.229], ["Ga", 0.8333, 0.1667, 0.229], ["N", 0.1667, 0.6667, 0.2432], ["N", 0.3333, 1.0, 0.2432], ["N", 0.1667, 0.1667, 0.2432], ["N", 0.3333, 0.5, 0.2432], ["N", 0.5, 0.8333, 0.2432], ["N", 0.5, 0.3333, 0.2432], ["N", 0.6667, 0.6667, 0.2432], ["N", 0.8333, 1.0, 0.2432], ["N", 0.6667, 0.1667, 0.2432], ["N", 0.8333, 0.5, 0.2432], ["N", 0.0, 0.8333, 0.2432], ["N", 1.0, 0.3333, 0.2432], ["H", 0.3333, 1.0, 0.2656], ["H", 0.1667, 0.1667, 0.2656], ["H", 0.3333, 0.5, 0.2656], ["H", 0.5, 0.8333, 0.2656], ["H", 0.6667, 0.6667, 0.2656], ["H", 0.6667, 0.1667, 0.2656], ["H", 0.8333, 0.5, 0.2656], ["H", 0.0, 0.8333, 0.2656], ["H", 1.0, 0.3333, 0.2656], ["Y", 0.151, 0.6649, 0.6914], ["Zr", 0.0652, 0.3253, 0.7453], ["Zr", 0.7675, 0.6185, 0.8815], ["O", 0.7767, 0.1327, 0.8315], ["Y", 0.8455, 0.5081, 0.9443], ["O", 0.1765, 0.2794, 0.8383], ["Zr", 0.4779, 0.2728, 0.8405], ["Y", 0.4337, 0.9141, 0.8703], ["Y", 0.3514, 0.6817, 0.7517], ["O", 0.1378, 0.2248, 0.7738], ["O", 0.8368, 0.6916, 0.9608], ["O", 0.2922, 0.8025, 0.7829], ["O", 0.9947, 0.0171, 0.6612], ["O", 0.4349, 0.4924, 0.7656], ["O", 0.8933, 0.2496, 0.7713], ["O", 0.3882, 0.2389, 0.7983], ["Zr", 0.8646, 0.3449, 0.6769], ["O", 0.9691, 0.0183, 0.9056], ["O", 0.1801, 0.5025, 0.7175], ["O", 0.6647, 0.8729, 0.958], ["O", 0.1387, 0.8502, 0.9592], ["O", 0.8586, 0.8894, 0.7175], ["O", 0.5052, 0.4985, 0.6584], ["O", 0.0561, 0.163, 0.7176], ["Zr", 0.8543, 0.5687, 0.7489], ["O", 0.9951, 0.3994, 0.8362], ["Y", 0.0904, 0.014, 0.7504], ["O", 0.9692, 0.0051, 0.8447], ["Zr", 0.332, 0.0013, 0.7915], ["O", 0.6919, 0.3639, 0.7657], ["O", 0.4162, 0.0588, 0.8345], ["O", 0.3525, 0.3211, 0.7084], ["O", 0.1598, 0.3477, 0.9584], ["Zr", 0.5174, 0.8454, 0.6848], ["Y", 0.4766, 0.3222, 0.7508], ["O", 0.2308, 0.7589, 0.849], ["Y", 0.8228, 0.3157, 0.8747], ["O", 0.951, 0.5433, 0.7848], ["Zr", 0.8529, 0.0476, 0.6933], ["O", 0.0446, 0.5064, 0.8912], ["O", 0.3812, 0.2352, 0.8796], ["Y", 0.7839, 0.9435, 0.8758], ["O", 0.8251, 0.9573, 0.7912], ["Y", 0.633, 0.4414, 0.6856], ["O", 0.3451, 0.6742, 0.6609], ["O", 0.7753, 0.7738, 0.9079], ["O", 0.9368, 0.6756, 0.9104], ["Y", 0.7992, 0.3339, 0.8036], ["O", 0.4979, 0.0711, 0.9077], ["O", 0.8385, 0.7198, 0.7719], ["Y", 0.4974, 0.6315, 0.8552], ["Y", 0.9622, 0.8144, 0.685], ["Y", 0.1446, 0.6197, 0.8097], ["O", 0.3333, 0.5707, 0.8902], ["Y", 0.6947, 0.1892, 0.7393], ["O", 0.2994, 0.551, 0.8286], ["Y", 0.5048, 0.3327, 0.9244], ["O", 0.4842, 0.9841, 0.6607], ["O", 0.1873, 0.4859, 0.7764], ["O", 0.7306, 0.4215, 0.901], ["O", 0.8293, 0.4374, 0.7107], ["O", 0.5794, 0.8677, 0.9014], ["Y", 0.9761, 0.1632, 0.8129], ["O", 0.6974, 0.3259, 0.6557], ["Y", 0.5546, 0.6801, 0.9309], ["Y", 0.1483, 0.122, 0.8759], ["O", 0.7959, 0.1385, 0.9013], ["O", 0.1518, 0.9339, 0.9012], ["Zr", 0.635, 0.022, 0.934], ["O", 0.1487, 0.8186, 0.661], ["Zr", 0.3127, 0.9697, 0.9343], ["O", 0.349, 0.8277, 0.7125], ["O", 0.6844, 0.3458, 0.8423], ["O", 0.1248, 0.9394, 0.7945], ["Zr", 0.3148, 0.4033, 0.8003], ["O", 0.7289, 0.734, 0.8496], ["O", 0.9927, 0.0106, 0.9618], ["O", 0.4975, 0.6892, 0.714], ["O", 0.3399, 0.1535, 0.9537], ["O", 0.0259, 0.511, 0.9601], ["O", 0.8887, 0.2402, 0.7124], ["O", 0.1581, 0.9994, 0.7052], ["O", 0.0246, 0.5023, 0.6571], ["Zr", 0.9676, 0.862, 0.9325], ["O", 0.5624, 0.5331, 0.8932], ["Zr", 0.1918, 0.1767, 0.6827], ["O", 0.4685, 0.9775, 0.9616], ["Y", 0.9841, 0.1784, 0.9358], ["O", 0.5488, 0.7896, 0.7748], ["O", 0.5798, 0.0752, 0.7811], ["Y", 0.6787, 0.7397, 0.7469], ["O", 0.277, 0.7889, 0.9093], ["O", 0.3736, 0.6655, 0.9589], ["O", 0.8444, 0.1657, 0.6575], ["O", 0.8035, 0.1618, 0.9601], ["O", 0.5499, 0.2257, 0.7127], ["Y", 0.3526, 0.5029, 0.6877], ["Y", 0.3689, 0.0329, 0.6971], ["O", 0.6643, 0.9942, 0.7128], ["Zr", 0.6426, 0.9544, 0.8025], ["O", 0.6522, 0.3307, 0.9585], ["Y", 0.2002, 0.5355, 0.9324], ["O", 0.1822, 0.3306, 0.6592], ["O", 0.479, 0.4563, 0.83], ["O", 0.6878, 0.8714, 0.6613], ["O", 0.6691, 0.548, 0.7282], ["O", 0.5588, 0.8559, 0.8411], ["O", 0.3244, 0.0758, 0.7509], ["O", 0.9439, 0.682, 0.8515], ["O", 0.1165, 0.2933, 0.8961], ["Y", 0.9097, 0.8141, 0.8167], ["O", 0.8111, 0.6338, 0.6602], ["Zr", 0.1665, 0.436, 0.8645], ["Zr", 0.1029, 0.7196, 0.8833], ["O", 0.5064, 0.4899, 0.9559], ["O", 0.3321, 0.1504, 0.6588], ["O", 0.0124, 0.7068, 0.7208]]}, "structure_after_r2scan": {"lattice_angstrom": [[9.567, 5.524, 0.0], [-9.567, 5.524, 0.0], [0.0, 0.0, 45.357]], "sites_fractional": [["Ga", 0.0059, 0.5022, 0.6163], ["Ga", 0.1669, 0.8322, 0.6206], ["Ga", 0.0001, 0.0009, 0.6192], ["Ga", 0.1685, 0.3327, 0.6188], ["Ga", 0.3365, 0.667, 0.6193], ["Ga", 0.3373, 0.1639, 0.6184], ["Ga", 0.5022, 0.4996, 0.6185], ["Ga", 0.6723, 0.8354, 0.6203], ["Ga", 0.4991, 0.9976, 0.6201], ["Ga", 0.6707, 0.3295, 0.6159], ["Ga", 0.8288, 0.658, 0.6202], ["Ga", 0.8338, 0.1621, 0.6168], ["N", 0.172, 0.6696, 0.6046], ["N", 0.3332, 0.996, 0.6048], ["N", 0.1689, 0.1651, 0.605], ["N", 0.3344, 0.4998, 0.6048], ["N", 0.5039, 0.8329, 0.6055], ["N", 0.5029, 0.3319, 0.6044], ["N", 0.6684, 0.6679, 0.6051], ["N", 0.8356, 0.9979, 0.604], ["N", 0.6656, 0.1598, 0.6039], ["N", 0.8371, 0.4992, 0.6035], ["N", 0.9979, 0.8309, 0.6064], ["N", 0.0018, 0.3316, 0.6041], ["Ga", 0.1683, 0.6681, 0.5615], ["Ga", 0.3333, 0.999, 0.5618], ["Ga", 0.1668, 0.1663, 0.5617], ["Ga", 0.3335, 0.5003, 0.5617], ["Ga", 0.5009, 0.8335, 0.5622], ["Ga", 0.4999, 0.3332, 0.5613], ["Ga", 0.6673, 0.6675, 0.5619], ["Ga", 0.8334, 0.999, 0.5612], ["Ga", 0.6658, 0.1648, 0.5611], ["Ga", 0.834, 0.5008, 0.5609], ["Ga", 0.9996, 0.8329, 0.5625], ["Ga", 0.0006, 0.3331, 0.5611], ["N", 0.0, 0.5, 0.5472], ["N", 0.1667, 0.8333, 0.5472], ["N", 0.0, 0.0, 0.5472], ["N", 0.1667, 0.3333, 0.5472], ["N", 0.3333, 0.6667, 0.5472], ["N", 0.3333, 0.1667, 0.5472], ["N", 0.5, 0.5, 0.5472], ["N", 0.6667, 0.8333, 0.5472], ["N", 0.5, 0.0, 0.5472], ["N", 0.6667, 0.3333, 0.5472], ["N", 0.8333, 0.6667, 0.5472], ["N", 0.8333, 0.1667, 0.5472], ["Ga", 0.0, 0.5, 0.5041], ["Ga", 0.1667, 0.8333, 0.5041], ["Ga", 0.0, 0.0, 0.5041], ["Ga", 0.1667, 0.3333, 0.5041], ["Ga", 0.3333, 0.6667, 0.5041], ["Ga", 0.3333, 0.1667, 0.5041], ["Ga", 0.5, 0.5, 0.5041], ["Ga", 0.6667, 0.8333, 0.5041], ["Ga", 0.5, 0.0, 0.5041], ["Ga", 0.6667, 0.3333, 0.5041], ["Ga", 0.8333, 0.6667, 0.5041], ["Ga", 0.8333, 0.1667, 0.5041], ["N", 0.1667, 0.6667, 0.49], ["N", 0.3333, 1.0, 0.49], ["N", 0.1667, 0.1667, 0.49], ["N", 0.3333, 0.5, 0.49], ["N", 0.5, 0.8333, 0.49], ["N", 0.5, 0.3333, 0.49], ["N", 0.6667, 0.6667, 0.49], ["N", 0.8333, 1.0, 0.49], ["N", 0.6667, 0.1667, 0.49], ["N", 0.8333, 0.5, 0.49], ["N", 0.0, 0.8333, 0.49], ["N", 1.0, 0.3333, 0.49], ["Ga", 0.1667, 0.6667, 0.4468], ["Ga", 0.3333, 1.0, 0.4468], ["Ga", 0.1667, 0.1667, 0.4468], ["Ga", 0.3333, 0.5, 0.4468], ["Ga", 0.5, 0.8333, 0.4468], ["Ga", 0.5, 0.3333, 0.4468], ["Ga", 0.6667, 0.6667, 0.4468], ["Ga", 0.8333, 1.0, 0.4468], ["Ga", 0.6667, 0.1667, 0.4468], ["Ga", 0.8333, 0.5, 0.4468], ["Ga", 0.0, 0.8333, 0.4468], ["Ga", 1.0, 0.3333, 0.4468], ["N", 0.0, 0.5, 0.4327], ["N", 0.1667, 0.8333, 0.4327], ["N", 0.0, 0.0, 0.4327], ["N", 0.1667, 0.3333, 0.4327], ["N", 0.3333, 0.6667, 0.4327], ["N", 0.3333, 0.1667, 0.4327], ["N", 0.5, 0.5, 0.4327], ["N", 0.6667, 0.8333, 0.4327], ["N", 0.5, 0.0, 0.4327], ["N", 0.6667, 0.3333, 0.4327], ["N", 0.8333, 0.6667, 0.4327], ["N", 0.8333, 0.1667, 0.4327], ["Ga", 0.0, 0.5, 0.3895], ["Ga", 0.1667, 0.8333, 0.3895], ["Ga", 0.0, 0.0, 0.3895], ["Ga", 0.1667, 0.3333, 0.3895], ["Ga", 0.3333, 0.6667, 0.3895], ["Ga", 0.3333, 0.1667, 0.3895], ["Ga", 0.5, 0.5, 0.3895], ["Ga", 0.6667, 0.8333, 0.3895], ["Ga", 0.5, 0.0, 0.3895], ["Ga", 0.6667, 0.3333, 0.3895], ["Ga", 0.8333, 0.6667, 0.3895], ["Ga", 0.8333, 0.1667, 0.3895], ["N", 0.1667, 0.6667, 0.3754], ["N", 0.3333, 1.0, 0.3754], ["N", 0.1667, 0.1667, 0.3754], ["N", 0.3333, 0.5, 0.3754], ["N", 0.5, 0.8333, 0.3754], ["N", 0.5, 0.3333, 0.3754], ["N", 0.6667, 0.6667, 0.3754], ["N", 0.8333, 1.0, 0.3754], ["N", 0.6667, 0.1667, 0.3754], ["N", 0.8333, 0.5, 0.3754], ["N", 0.0, 0.8333, 0.3754], ["N", 1.0, 0.3333, 0.3754], ["H", 0.3333, 1.0, 0.3529], ["H", 0.1667, 0.1667, 0.3529], ["H", 0.3333, 0.5, 0.3529], ["H", 0.5, 0.8333, 0.3529], ["H", 0.6667, 0.6667, 0.3529], ["H", 0.6667, 0.1667, 0.3529], ["H", 0.8333, 0.5, 0.3529], ["H", 0.0, 0.8333, 0.3529], ["H", 1.0, 0.3333, 0.3529], ["Ga", 0.007, 0.5017, 0.001], ["Ga", 0.1599, 0.8335, 0.0001], ["Ga", 0.9993, 0.0032, 0.0021], ["Ga", 0.1676, 0.3368, 0.9989], ["Ga", 0.3412, 0.6696, 0.999], ["Ga", 0.3318, 0.1663, 0.9963], ["Ga", 0.4977, 0.4977, 0.9971], ["Ga", 0.667, 0.8415, 0.9989], ["Ga", 0.493, 0.9969, 0.0023], ["Ga", 0.6588, 0.3288, 0.9993], ["Ga", 0.8306, 0.6737, 0.0015], ["Ga", 0.827, 0.167, 0.001], ["N", 0.1723, 0.6718, 0.0134], ["N", 0.3273, 0.001, 0.0138], ["N", 0.17, 0.1706, 0.013], ["N", 0.3343, 0.5001, 0.0136], ["N", 0.5006, 0.8351, 0.015], ["N", 0.495, 0.3317, 0.0131], ["N", 0.6607, 0.6691, 0.0131], ["N", 0.832, 0.003, 0.0149], ["N", 0.6606, 0.1658, 0.0147], ["N", 0.8331, 0.5011, 0.0123], ["N", 0.9979, 0.8358, 0.0156], ["N", 0.998, 0.3317, 0.0143], ["Ga", 0.1685, 0.668, 0.0568], ["Ga", 0.3321, 0.0009, 0.0569], ["Ga", 0.1686, 0.1681, 0.0565], ["Ga", 0.3339, 0.4999, 0.0565], ["Ga", 0.5001, 0.833, 0.0574], ["Ga", 0.4985, 0.333, 0.0563], ["Ga", 0.6646, 0.6668, 0.0565], ["Ga", 0.8325, 0.9999, 0.0575], ["Ga", 0.666, 0.1669, 0.0575], ["Ga", 0.8331, 0.4998, 0.0565], ["Ga", 0.0, 0.8337, 0.0579], ["Ga", 0.0002, 0.3328, 0.0572], ["N", 0.0, 0.5, 0.0714], ["N", 0.1667, 0.8333, 0.0714], ["N", 0.0, 0.0, 0.0714], ["N", 0.1667, 0.3333, 0.0714], ["N", 0.3333, 0.6667, 0.0714], ["N", 0.3333, 0.1667, 0.0714], ["N", 0.5, 0.5, 0.0714], ["N", 0.6667, 0.8333, 0.0714], ["N", 0.5, 0.0, 0.0714], ["N", 0.6667, 0.3333, 0.0714], ["N", 0.8333, 0.6667, 0.0714], ["N", 0.8333, 0.1667, 0.0714], ["Ga", 0.0, 0.5, 0.1145], ["Ga", 0.1667, 0.8333, 0.1145], ["Ga", 0.0, 0.0, 0.1145], ["Ga", 0.1667, 0.3333, 0.1145], ["Ga", 0.3333, 0.6667, 0.1145], ["Ga", 0.3333, 0.1667, 0.1145], ["Ga", 0.5, 0.5, 0.1145], ["Ga", 0.6667, 0.8333, 0.1145], ["Ga", 0.5, 0.0, 0.1145], ["Ga", 0.6667, 0.3333, 0.1145], ["Ga", 0.8333, 0.6667, 0.1145], ["Ga", 0.8333, 0.1667, 0.1145], ["N", 0.1667, 0.6667, 0.1286], ["N", 0.3333, 1.0, 0.1286], ["N", 0.1667, 0.1667, 0.1286], ["N", 0.3333, 0.5, 0.1286], ["N", 0.5, 0.8333, 0.1286], ["N", 0.5, 0.3333, 0.1286], ["N", 0.6667, 0.6667, 0.1286], ["N", 0.8333, 1.0, 0.1286], ["N", 0.6667, 0.1667, 0.1286], ["N", 0.8333, 0.5, 0.1286], ["N", 0.0, 0.8333, 0.1286], ["N", 1.0, 0.3333, 0.1286], ["Ga", 0.1667, 0.6667, 0.1718], ["Ga", 0.3333, 1.0, 0.1718], ["Ga", 0.1667, 0.1667, 0.1718], ["Ga", 0.3333, 0.5, 0.1718], ["Ga", 0.5, 0.8333, 0.1718], ["Ga", 0.5, 0.3333, 0.1718], ["Ga", 0.6667, 0.6667, 0.1718], ["Ga", 0.8333, 1.0, 0.1718], ["Ga", 0.6667, 0.1667, 0.1718], ["Ga", 0.8333, 0.5, 0.1718], ["Ga", 0.0, 0.8333, 0.1718], ["Ga", 1.0, 0.3333, 0.1718], ["N", 0.0, 0.5, 0.1859], ["N", 0.1667, 0.8333, 0.1859], ["N", 0.0, 0.0, 0.1859], ["N", 0.1667, 0.3333, 0.1859], ["N", 0.3333, 0.6667, 0.1859], ["N", 0.3333, 0.1667, 0.1859], ["N", 0.5, 0.5, 0.1859], ["N", 0.6667, 0.8333, 0.1859], ["N", 0.5, 0.0, 0.1859], ["N", 0.6667, 0.3333, 0.1859], ["N", 0.8333, 0.6667, 0.1859], ["N", 0.8333, 0.1667, 0.1859], ["Ga", 0.0, 0.5, 0.229], ["Ga", 0.1667, 0.8333, 0.229], ["Ga", 0.0, 0.0, 0.229], ["Ga", 0.1667, 0.3333, 0.229], ["Ga", 0.3333, 0.6667, 0.229], ["Ga", 0.3333, 0.1667, 0.229], ["Ga", 0.5, 0.5, 0.229], ["Ga", 0.6667, 0.8333, 0.229], ["Ga", 0.5, 0.0, 0.229], ["Ga", 0.6667, 0.3333, 0.229], ["Ga", 0.8333, 0.6667, 0.229], ["Ga", 0.8333, 0.1667, 0.229], ["N", 0.1667, 0.6667, 0.2432], ["N", 0.3333, 1.0, 0.2432], ["N", 0.1667, 0.1667, 0.2432], ["N", 0.3333, 0.5, 0.2432], ["N", 0.5, 0.8333, 0.2432], ["N", 0.5, 0.3333, 0.2432], ["N", 0.6667, 0.6667, 0.2432], ["N", 0.8333, 1.0, 0.2432], ["N", 0.6667, 0.1667, 0.2432], ["N", 0.8333, 0.5, 0.2432], ["N", 0.0, 0.8333, 0.2432], ["N", 1.0, 0.3333, 0.2432], ["H", 0.3333, 1.0, 0.2656], ["H", 0.1667, 0.1667, 0.2656], ["H", 0.3333, 0.5, 0.2656], ["H", 0.5, 0.8333, 0.2656], ["H", 0.6667, 0.6667, 0.2656], ["H", 0.6667, 0.1667, 0.2656], ["H", 0.8333, 0.5, 0.2656], ["H", 0.0, 0.8333, 0.2656], ["H", 1.0, 0.3333, 0.2656], ["Y", 0.1535, 0.6629, 0.6912], ["Zr", 0.067, 0.3233, 0.7453], ["Zr", 0.7675, 0.6173, 0.8816], ["O", 0.7775, 0.1297, 0.832], ["Y", 0.845, 0.5069, 0.9441], ["O", 0.1769, 0.2779, 0.8384], ["Zr", 0.4765, 0.2696, 0.8407], ["Y", 0.4329, 0.9102, 0.8702], ["Y", 0.3521, 0.6812, 0.7518], ["O", 0.138, 0.222, 0.774], ["O", 0.8382, 0.6909, 0.9611], ["O", 0.2933, 0.802, 0.7834], ["O", 0.9954, 0.014, 0.6613], ["O", 0.4379, 0.49, 0.7663], ["O", 0.8961, 0.2491, 0.7714], ["O", 0.3868, 0.2335, 0.7985], ["Zr", 0.864, 0.3415, 0.6771], ["O", 0.9696, 0.0169, 0.9055], ["O", 0.1813, 0.501, 0.7177], ["O", 0.6634, 0.87, 0.9583], ["O", 0.1403, 0.85, 0.9594], ["O", 0.8609, 0.8878, 0.7178], ["O", 0.5049, 0.4954, 0.6585], ["O", 0.0578, 0.1602, 0.7177], ["Zr", 0.8524, 0.5643, 0.749], ["O", 0.9944, 0.3972, 0.8362], ["Y", 0.0871, 0.0076, 0.7503], ["O", 0.97, 0.0024, 0.8449], ["Zr", 0.3298, 0.0006, 0.7919], ["O", 0.6905, 0.3617, 0.766], ["O", 0.4139, 0.0549, 0.835], ["O", 0.3536, 0.3191, 0.7085], ["O", 0.1584, 0.3466, 0.9585], ["Zr", 0.5189, 0.8435, 0.6849], ["Y", 0.4753, 0.3174, 0.751], ["O", 0.2296, 0.7542, 0.8492], ["Y", 0.8231, 0.3141, 0.8746], ["O", 0.9489, 0.5404, 0.7851], ["Zr", 0.8544, 0.0451, 0.6934], ["O", 0.0441, 0.5047, 0.8913], ["O", 0.3812, 0.2331, 0.8799], ["Y", 0.7844, 0.9424, 0.8755], ["O", 0.8247, 0.9547, 0.792], ["Y", 0.6303, 0.4362, 0.6859], ["O", 0.3459, 0.6718, 0.661], ["O", 0.7751, 0.7727, 0.9081], ["O", 0.9371, 0.674, 0.9106], ["Y", 0.7964, 0.329, 0.8036], ["O", 0.4973, 0.0674, 0.9077], ["O", 0.8415, 0.7197, 0.7715], ["Y", 0.4969, 0.6285, 0.8551], ["Y", 0.962, 0.8105, 0.6852], ["Y", 0.1438, 0.617, 0.8096], ["O", 0.3328, 0.5688, 0.8902], ["Y", 0.6972, 0.1891, 0.7391], ["O", 0.2993, 0.5491, 0.8287], ["Y", 0.5058, 0.3315, 0.9242], ["O", 0.4845, 0.9813, 0.6609], ["O", 0.1886, 0.4846, 0.7766], ["O", 0.7308, 0.4196, 0.901], ["O", 0.8247, 0.4262, 0.7117], ["O", 0.5793, 0.8649, 0.9014], ["Y", 0.9763, 0.1602, 0.8128], ["O", 0.6967, 0.3227, 0.656], ["Y", 0.5537, 0.6779, 0.9308], ["Y", 0.1486, 0.1208, 0.8758], ["O", 0.7959, 0.1369, 0.9014], ["O", 0.1526, 0.9328, 0.9013], ["Zr", 0.6345, 0.0192, 0.9339], ["O", 0.1498, 0.8175, 0.6611], ["Zr", 0.313, 0.9685, 0.934], ["O", 0.35, 0.8251, 0.7126], ["O", 0.6823, 0.341, 0.8425], ["O", 0.1235, 0.9374, 0.7949], ["Zr", 0.3138, 0.4007, 0.8003], ["O", 0.7286, 0.7328, 0.8498], ["O", 0.9925, 0.0091, 0.9618], ["O", 0.4976, 0.6871, 0.7141], ["O", 0.3414, 0.1524, 0.954], ["O", 0.025, 0.5098, 0.9602], ["O", 0.8912, 0.237, 0.7124], ["O", 0.1575, 0.9955, 0.7052], ["O", 0.0232, 0.5, 0.6574], ["Zr", 0.9679, 0.8606, 0.9323], ["O", 0.5626, 0.5319, 0.8935], ["Zr", 0.1925, 0.1739, 0.6829], ["O", 0.4685, 0.9759, 0.9616], ["Y", 0.9838, 0.177, 0.9355], ["O", 0.5495, 0.7883, 0.7747], ["O", 0.5855, 0.0785, 0.7816], ["Y", 0.6786, 0.7363, 0.7468], ["O", 0.2755, 0.7856, 0.9097], ["O", 0.3724, 0.663, 0.9591], ["O", 0.8443, 0.1634, 0.6577], ["O", 0.8028, 0.1586, 0.9603], ["O", 0.5481, 0.2215, 0.7132], ["Y", 0.3528, 0.5004, 0.6879], ["Y", 0.3681, 0.0291, 0.6974], ["O", 0.6656, 0.9919, 0.7129], ["Zr", 0.6425, 0.9523, 0.8026], ["O", 0.6529, 0.3297, 0.9588], ["Y", 0.1996, 0.5355, 0.9322], ["O", 0.1828, 0.3279, 0.6595], ["O", 0.4777, 0.4529, 0.8303], ["O", 0.688, 0.8672, 0.6614], ["O", 0.6692, 0.5447, 0.7281], ["O", 0.5585, 0.8535, 0.841], ["O", 0.3218, 0.0723, 0.7511], ["O", 0.9426, 0.6793, 0.8518], ["O", 0.1152, 0.2916, 0.8959], ["Y", 0.9084, 0.8106, 0.8167], ["O", 0.8109, 0.63, 0.6603], ["Zr", 0.1659, 0.4349, 0.8643], ["Zr", 0.1025, 0.7183, 0.8834], ["O", 0.5074, 0.4888, 0.9562], ["O", 0.3339, 0.1492, 0.6591], ["O", 0.0097, 0.699, 0.7202]]}, "definitions": "The barrier for holes is the channel's valence edge less the insulator's, and that for electrons is the insulator's conduction edge less the channel's. By our own rule, the glass's valence edge passes over one filled level for every 20 anions, which in oxides usually puts it 0.2 to 0.7 eV under the highest, and with nitrogen can put it further. Its conduction edge passes over up to as many empty levels that are spread over fewer than ten atoms.", "run_times": ["r²SCAN and HSE06 on the channel's crystal (4 atoms): 11 s on 16 vCPUs (Intel Xeon).", "melt, quench and vibrations of the glass with PET-MAD, 6 runs (100 atoms): 1,414 to 1,990 s each on 4 vCPUs (AMD EPYC).", "r²SCAN relaxation of the glass in the DFT code, 6 runs (100 atoms): 198 to 527 s each on 16 vCPUs (AMD EPYC, Intel Xeon).", "levels of the glass in the DFT code, once with HSE06 and twice with dielectric-dependent PBE0, 6 runs (100 atoms): 188 to 588 s each on 16 vCPUs (AMD EPYC, Intel Xeon).", "melt and quench of the insulator on the channel with PET-MAD, 10 runs (285 atoms): 1,338 to 1,732 s each on 16 vCPUs (AMD EPYC, Intel Xeon).", "r²SCAN relaxation of the stack in the DFT code, 10 runs (375 atoms): 435 to 827 s each on 16 vCPUs (AMD EPYC, Intel Xeon)."]}